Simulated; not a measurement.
{"formula": "IrSF", "space_group": "P3m1", "property": "refractive index and optical absorption", "method": {"name": "r²SCAN+rVV10 by independent particles, moved to HSE06's gap, without excitons, local fields, phonons or spin–orbit coupling", "program": "dft", "known_error": "In our tests on 54 crystals with direct gaps over 1.2 eV, it missed the refractive index measured below the gap by 3% on average, while Abbe numbers were about a quarter too high, and absorption near the edge was often only half the measured."}, "notes": ["Local fields would lower the index and the absorption most for light polarised perpendicular to its layers. In our tests on four layered semiconductors, that index less the one within the layers was 0.2 to 0.6 too high, so a large birefringence may be half the real one, and a small one many times too small or of the wrong sign. If p, d or f levels of Ir form a band edge, spin–orbit coupling mixes them, which can brighten a weak or forbidden transition, though not one that parity forbids.", "The onsets share the error of HSE06's gap. We have no test on such crystals, and in our tests on nine compounds of Pd, Pt or Ir without moments, none an oxide, fluoride or chloride, HSE06 missed the measured gap by 0.3 eV on average, either way.", "The remaining notes are on the crystal's structure and ground state.", "In our tests on compounds of Rh, Ir, Pd, Pt or Au with oxygen or a halogen, the gap in r²SCAN+rVV10 was typically 30 to 50% narrower than HSE06's, which may itself be too wide.", "With spin–orbit coupling a gap in r²SCAN+rVV10 is usually too narrow, so it needn't be nearer the real one than the gap without."], "caution": "Some of these results are doubtful; see the notes after them.", "values": {"refractive_index_at_long_wavelengths": 2.84, "electronic_permittivity": 8.05, "refractive_index_at_589_nm": 3.11, "refractive_index_at_589_nm_by_polarisation": {"across c": 3.41, "along c": 2.4}, "birefringence_at_long_wavelengths": 0.786, "birefringence_at_589_nm": 1.009, "abbe_number": null, "onset_of_direct_absorption_at_1_per_μm_eV": 3.17, "onset_above_band_gap_eV": 0.94, "onset_of_direct_absorption_at_10_per_μm_eV": 3.28, "direct_absorption_at_589_nm_per_μm": 0, "efficiency_of_an_ideal_solar_cell_0.5_μm_thick_by_direct_absorption_percent": 2.0}, "structure": {"cell": {"a": 3.35, "c": 4.697}, "sites": [["Ir", "1a", 0, 0, 0], ["S", "1b", "1/3", "2/3", 0.241], ["F", "1c", "2/3", "1/3", 0.7481]], "relaxed_in": "r²SCAN+rVV10", "starting_structure": "a calculated one from the Alexandria database"}, "ground_state": {"method": "r²SCAN+rVV10", "program": "dft", "energy_above_hull_meV_per_atom": 23, "magnetic_order": "none"}, "notes_on_the_results": {"notes": ["Every transition is moved up by 0.91 eV, which makes the least direct gap 3.16 eV, as in HSE06. The band gap in HSE06 is 2.23 eV, and without phonons nothing is absorbed between the two.", "The transition across r²SCAN+rVV10's least direct gap, at K, is weak: its Kane energy 2|p|²/m is 0.09 eV, as a mean over polarisations (0.14 across c and 0.00 along c). The first transition at that point whose mean Kane energy is 1 eV or more lies 1.83 eV higher.", "Up to 10 eV, the mean ε₂, smoothed, has 6 peaks, of which the lowest in energy and the most prominent are 20 at 3.7 eV, 11 at 4.5 eV, 8.2 at 7.4 eV and 12 at 8.4 eV.", "The mean index rises by 0.2712 from 656 to 486 nm, for an Abbe number of 7.8, which doesn't count, since with phonons the crystal would absorb some of that light across its indirect gap.", "Sunlight (AM1.5G) offers 10.1 mA/cm² above the band gap of 2.23 eV, of which a film 500 nm thick on a mirror, with no reflection at its front, absorbs 1.2 by direct transitions. With only the radiative loss of a perfect absorber with that gap, a film's efficiency would be 2.0%. With so indirect a gap a real film also absorbs with a phonon's help, as silicon does, and could be far more efficient.", "Spin–orbit coupling, which is left out, narrows the least direct gap by 0.52 eV, and may move the onsets by as much. A solar cell's efficiency could be far from this one."]}, "run_times": {"this_property": ["HSE06 single point with band energies (3 atoms, 384 k-points, bands at 3 k-points): 17 s on 16 vCPUs (AMD EPYC).", "r²SCAN+rVV10 single point with independent-particle optics, 2 runs (3 atoms, 450 k-points): 6 s (1 k-point for the optics, 11 empty bands) and 31 s (16 empty bands) on 4 vCPUs (AMD EPYC).", "Together these used 7.0 vCPU-minutes."]}}